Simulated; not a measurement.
{"formula": "AgCuCdSnSe4", "space_group": "I-4", "property": "point defect", "of": {"defect": "In on Cd's site"}, "method": {"name": "HSE06 supercell at one k-point, with the atoms held where r²SCAN+rVV10 left them after a search in PBEsol, and corrected for its size", "program": "VASP 6.6.1, with our DFT code for the band gap and the permittivities, and pydefect 0.10.1 for the correction", "known_error": "Twenty donors' levels were 0.13 eV from measured ones on average, but the eight deeper than 0.1 eV were 0.3 off and the worst 1.2; those tests had no host whose gap r²SCAN closes."}, "notes": ["Charges from +1 to −1 were calculated, in a supercell of 48 atoms whose images lie 11.0 Å apart. There, at one mean-value k-point, away from Γ, VASP relaxed ten defect structures with PBEsol, and then, with r²SCAN+rVV10, the best at each charge that the defect held. A relaxation stops, often at its first step in the second functional, once it is predicted to gain under 4 meV more in the first or 8 meV in the second, and that gain is counted. One that runs out of steps may have up to 50 meV left. The size correction (after Kumagai and Oba) uses a static permittivity of 12.7 to 14.7 by axis, from our DFT code's perturbation theory with r²SCAN. That functional gives this crystal next to no gap, so the permittivity is a rough one, from a coarse k-mesh that avoids the points of high symmetry.", "A shallow level's depth isn't the hybrid's own, since the model takes its mass and permittivity from the study in r²SCAN.", "The values leave out spin–orbit coupling.", "The remaining notes are on the crystal's structure and ground state.", "r²SCAN+rVV10 puts Cu's and Ag's filled d levels too high, so such a compound's gap is typically 0.6 to 1.1 eV too narrow, and can close."], "caution": "Some of these results are doubtful; see the notes after them.", "values": {"host_band_gap_eV": 0.61, "stable_charges": [1, 0], "transition_levels": [{"charges": "+1/0", "above_valence_band_eV": 0.61, "below_conduction_band_eV": 0.0, "kind": "shallow donor"}]}, "structure": {"cell": {"a": 5.824, "c": 12.162}, "sites": [["Ag", "2a", 0, 0, 0], ["Cu", "2c", 0, 0.5, 0.25], ["Cd", "2b", 0, 0, 0.5], ["Sn", "2d", 0, 0.5, 0.75], ["Se", "8g", 0.2362, 0.2599, 0.1341]], "relaxed_in": "r²SCAN+rVV10", "starting_structure": "a calculated one from the Open Quantum Materials Database"}, "ground_state": {"method": "r²SCAN+rVV10", "program": "our DFT code", "energy_above_hull_meV_per_atom": 24, "magnetic_order": "none"}, "notes_on_the_results": {"notes": ["VASP then ran HSE06 on two of the defect's structures and on the perfect cell, with the atoms held. Those are the states that were stable in r²SCAN or might become so, and the hybrid hasn't tested any other charge. The valence-band top is the perfect cell's highest level, moved by r²SCAN's step from its k-point to the true top, and the gap of 0.6 eV is HSE06's by our DFT code.", "As the Fermi level rises through the gap, the defect's charge goes from +1 to 0. (+1/0) is shallow: no deeper state of its electron was found, and a hydrogen-like model with a calculated band mass of 0.071 free-electron masses binds it by under 0.01 eV. No negative state was found to be stable in the gap.", "Counting from the valence-band top, the study from r²SCAN+rVV10's energies, in the same gap, has (+1/0) shallow, under 0.01 eV from the conduction-band bottom by a hydrogen-like model.", "At a charge of +1, it has 4 Se at 2.60 Å, where Cd had 4 Se at 2.64 Å.", "With so narrow a gap in r²SCAN the bands are far from parabolic, so the band mass is rough, and so is a shallow level's depth. Only the nearest neighbours are listed, so longer bonds may be left out.", "In r²SCAN+rVV10 the crystal's bands meet or nearly do, so its step to the valence-band top is rough."]}, "run_times": {"this_property": ["Our DFT code, r²SCAN single point, 2 runs (8 atoms): 13 s (4×4×4 k-mesh) and 39 s (432 k-points) on 4 vCPUs (AMD EPYC).", "Our DFT code, r²SCAN single point with band energies, 2 runs (8 atoms, 245 k-points): 19 s (bands at 150 k-points) and 34 s (bands at 542 k-points) on 16 vCPUs (AMD EPYC).", "Our DFT code, r²SCAN single point with band energies, 2 runs (8 atoms): 13 s (5×5×5 k-mesh, bands at 4 k-points) and 25 s (245 k-points, bands at 3 k-points) on 4 vCPUs (AMD EPYC).", "Our DFT code, HSE06 single point, 2 runs (8 atoms, 75 k-points): 51 to 62 s each on 16 vCPUs (AMD EPYC).", "Our DFT code, HSE06 single point with band energies (8 atoms, 75 k-points, bands at 3 k-points): 1.8 min on 16 vCPUs (AMD EPYC).", "Our DFT code, r²SCAN DFPT permittivity and Born charges with their ground state (8 atoms, 4×4×4 k-mesh): 3.4 min on 16 vCPUs (AMD EPYC).", "Our DFT code, r²SCAN DFPT Γ-point phonons with their ground state (8 atoms, 4×4×4 k-mesh): 12 min on 16 vCPUs (AMD EPYC).", "pydefect, finite-size charge corrections, 11 runs: 2 to 3 s each on 4 vCPUs (AMD EPYC), summing to 30 s.", "Its runs, timed or not, include those on the perfect crystal, and the semilocal search for the defect's structures."]}}